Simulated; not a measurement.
{"formula": "C16H10AgF6N4O2Sb", "space_group": "P-1", "property": "effective masses", "method": {"name": "r²SCAN+rVV10 without spin–orbit coupling or phonons, as the bare bands' conductivity masses, averaged over each edge's carriers at 300 K", "program": "The DFT code and BoltzTraP2 26.3.1"}, "notes": ["A carrier's mass is the harmonic mean over directions.", "The distance to the next band is the least at one k-point, among the states within 0.1 eV of the edge.", "A density-of-states mass gives the effective density of states at 300 K, and can lie under the conductivity mass where a band isn't parabolic.", "Spin–orbit coupling on its heavy atoms can change the masses markedly.", "Values are capped at 50 mₑ. A heavier mass is only rough, and the interpolation's noise can make it far too light.", "Coordinates of k are in the reciprocal axes of the conventional cell.", "The remaining notes are on the crystal's structure and ground state.", "r²SCAN+rVV10 puts Cu's and Ag's filled d levels too high, so such a compound's gap is typically 0.6 to 1.1 eV too narrow, and can close."], "caution": "Some of these results are doubtful; see the notes after them.", "structure": {"cell": {"a": 8.068, "b": 10.162, "c": 13.116, "alpha": 98.14, "beta": 107.78, "gamma": 108.43}, "sites": [["Ag", "2i", 0.1186, 0.1883, 0.0079], ["Sb", "2i", 0.5112, 0.9128, 0.7264], ["C", "2i", 0.0276, 0.158, 0.6215], ["C", "2i", 0.0319, 0.197, 0.2377], ["C", "2i", 0.0717, 0.4323, 0.205], ["C", "2i", 0.0756, 0.0246, 0.7656], ["C", "2i", 0.077, 0.2858, 0.5904], ["C", "2i", 0.119, 0.6609, 0.1625], ["C", "2i", 0.1119, 0.3516, 0.2797], ["C", "2i", 0.1282, 0.1528, 0.7274], ["C", "2i", 0.1583, 0.5819, 0.2414], ["C", "2i", 0.227, 0.4077, 0.663], ["C", "2i", 0.2325, 0.4202, 0.39], ["C", "2i", 0.28, 0.6516, 0.3517], ["C", "2i", 0.2814, 0.2736, 0.8014], ["C", "2i", 0.3144, 0.5693, 0.4255], ["C", "2i", 0.3298, 0.4002, 0.7682], ["C", "2i", 0.49, 0.5217, 0.8413], ["O", "2i", 0.0048, 0.109, 0.3047], ["O", "2i", 0.3814, 0.7511, 0.9921], ["N", "2i", 0.0237, 0.8756, 0.8647], ["N", "2i", 0.0854, 0.7203, 0.0949], ["N", "2i", 0.094, 0.0188, 0.8668], ["N", "2i", 0.3774, 0.3804, 0.1005], ["H", "2i", 0.0268, 0.6198, 0.8797], ["H", "2i", -0.0057, 0.2894, 0.5093], ["H", "2i", 0.0925, 0.9356, 0.435], ["H", "2i", 0.2642, 0.3561, 0.4469], ["H", "2i", 0.2666, 0.5083, 0.6403], ["H", "2i", 0.3434, 0.7679, 0.3785], ["H", "2i", 0.3385, 0.8114, 1.0325], ["H", "2i", 0.3663, 0.2678, 0.8815], ["H", "2i", 0.4063, 0.6224, 0.5113], ["H", "2i", 0.3874, 0.7883, -0.071], ["F", "2i", 0.3215, 0.8083, 0.7748], ["F", "2i", 0.2988, 0.9872, 0.322], ["F", "2i", 0.3287, 0.8584, 0.5811], ["F", "2i", 0.3125, 0.0364, 0.1263], ["F", "2i", 0.4637, 0.0809, 0.7593], ["F", "2i", 0.4408, 0.256, 0.3082]], "relaxed_in": "r²SCAN+rVV10", "starting_structure": "a measured one from the Crystallography Open Database"}, "values": {"electron_mass_mₑ": 5.1, "electron_masses_by_direction_mₑ": {"at 2° from b": 2.0, "at 2° from the normal to the bc plane": 20, "at 7° from c": 37}, "electron_mass_within_layers_mₑ": 3.6, "electron_density_of_states_mass_mₑ": 7.9, "effective_density_of_conduction_states_at_300_K_per_cm3": 5.5e+20, "conduction_bottom_at": "zone-boundary point k = (0, 0, 0.5)", "distance_to_the_next_conduction_band_eV": 0.0, "hole_mass_mₑ": "over 50", "hole_masses_by_direction_mₑ": {"at 8° from b": 32, "at 9° from [10−1]": "over 50", "at 17° from the normal to the bc plane": "over 50"}, "hole_mass_within_layers_mₑ": "over 50", "hole_density_of_states_mass_mₑ": 15, "effective_density_of_valence_states_at_300_K_per_cm3": 1.4e+21, "valence_top_at": "zone-boundary point k = (0.5, 0, −0.5)", "distance_to_the_next_valence_band_eV": 0.01}, "ground_state": {"method": "r²SCAN+rVV10", "program": "dft", "energy_above_hull_meV_per_atom": 275, "magnetic_order": "none"}, "notes_on_the_results": {"notes": ["The conduction band comes within 0.02 eV of its bottom at Γ too.", "The valence band comes within 0.02 eV of its top at Γ too.", "Holes, whose edge lies at the zone-boundary point k = (0.5, 0, −0.5): 32.2 mₑ at 8° from b, 230 at 9° from [10−1] and 330 at 17° from the normal to the bc plane, with a harmonic mean of 78. Within the layers the mass runs from 32.4 mₑ at 6° from b to 280 at 13° from a, with a harmonic mean of 58, or 39.3 with the heavier counted as 50. Their band comes within 0.02 eV of that edge at Γ, where the gap counts as direct. Their density-of-states mass, with all bands and valleys, is 14.9 mₑ. At the edge's own wavevector, the next band lies 0.06 eV lower. Among the states within 0.1 eV of the edge, that vertical distance falls to about 0.01 eV.", "HSE06 puts the valence top at zone-boundary point k = (0, 0, 0.5), so the holes' masses may differ from these.", "The remaining notes are on the crystal's structure and ground state.", "The crystal's relaxation moved far from the starting structure.", "Its volume ends 6% smaller than in the measured structure from which it began. The calculation leaves out thermal and zero-point expansion."], "on_the_method": {"known_error": "We have no test on bands as narrow as its electrons' and holes', whose masses depend strongly on the functional, and whose real carriers often hop as small polarons."}}, "run_times": {"this_property": ["r²SCAN+rVV10 single point with band energies, 6 runs (80 atoms, 12 k-points): from 14 s (bands at 1 k-point) to 2.4 min (bands at 320 k-points) on 16 vCPUs (AMD EPYC), summing to 8.8 min.", "BoltzTraP2, band interpolation and Boltzmann transport (80 atoms, 11 bands, 376 irreducible k-points): 5 s on 4 vCPUs (AMD EPYC).", "Together these used 2.3 vCPU-hours."]}}